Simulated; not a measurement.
{"formula": "Y2CrPt3Ge4", "space_group": "P-4m2", "property": "altermagnetism and spin splitting", "method": {"name": "r²SCAN", "program": "dft", "known_error": "Its classing of a given order agreed with a second analysis for all 137 antiferromagnets in our tests, so it is as sure as the calculated order and structure."}, "notes": ["In the calculated order, spins are parallel out to 9.18 Å, and opposed in all of the Cr–Cr pairs at 10.85 Å and in 2/3 at 11.60 Å. The real crystal's pattern can be another.", "The values leave out spin–orbit coupling.", "The remaining notes are on the crystal's structure and ground state.", "r²SCAN can give a metal moments that are too large, or that the real one lacks, and can choose the wrong order."], "values": {"is_altermagnet": false, "largest_spin_moment_within_a_sphere_μB": 3.02}, "structure": {"cell": {"a": 4.105, "c": 10.85}, "sites": [["Y", "2g", 0, 0.5, 0.2447], ["Cr", "1a", 0, 0, 0], ["Pt", "1b", 0.5, 0.5, 0], ["Pt", "2g", 0, 0.5, 0.6356], ["Ge", "1c", 0.5, 0.5, 0.5], ["Ge", "1d", 0, 0, 0.5], ["Ge", "2g", 0, 0.5, 0.8611]], "relaxed_in": "r²SCAN", "starting_structure": "a calculated one from the Alexandria database"}, "ground_state": {"method": "r²SCAN", "program": "dft", "energy_above_hull_meV_per_atom": 0, "magnetic_order": "antiferromagnetic"}, "notes_on_the_results": {"notes": ["It isn't an altermagnet, since a translation takes one spin's atoms to the other's, which makes the two spins' bands the same at every k-point. None of the orders that were searched is one."]}}